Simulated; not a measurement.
{"formula": "CaHfIr2", "space_group": "P4/mmm", "property": "optical response and colour of a metal", "method": {"name": "r²SCAN", "program": "dft", "known_error": "In our tests on 21 metals, its reflectance near 633 nm missed the measured one by 4 percentage points in the median, but by 19 to 28 in copper, TiN and AuAl₂, and in an earlier test by 38 in VN."}, "notes": ["The spectrum is that of independent particles, without local fields or spin–orbit coupling. The free electrons' damping isn't calculated, but taken as 0.1 eV. The transitions between bands are smeared by 0.1 eV, and their lifetimes, which would smooth peaks and dips, are left out.", "A reflectance is a flat surface's at normal incidence, and the colour is that of its mirror reflection in daylight. They and ε are means over polarisations. The film is free-standing and has that mean ε, and the sunlight is AM1.5G. The sphere is far smaller than the wavelength, and a value for a range is a mean over photon energy. The dip is the lowest clear local minimum from 390 to 750 nm, and its place is only rough.", "The lowest plasmon is taken as the first energy at which ε₁ rises through zero with an ε₂ under 2, or under 5 if that zero is sharp. The strongest peak of energy loss can lie far higher. Over 8 eV ε₁ often grazes zero, so the plasmon can be many eV wide, and another zero could have counted. Its energy hasn't been tested against measurement."], "structure": {"cell": {"a": 3.218, "c": 7.161}, "sites": [["Ca", "1a", 0, 0, 0], ["Hf", "1b", 0, 0, 0.5], ["Ir", "2h", 0.5, 0.5, 0.2833]], "relaxed_in": "r²SCAN", "starting_structure": "a calculated one from the Open Quantum Materials Database"}, "values": {"unscreened_plasma_energy_of_free_electrons_eV": 5.41, "least_unscreened_plasma_energy_over_polarisations_eV": 5.03, "polarisation_of_plasmon_and_onset": "along c", "lowest_plasmon_eV": 12.47, "interband_onset_eV": null, "reflectance_percent": {"450 nm": 36, "550 nm": 50, "633 nm": 59, "650 nm": 60}, "permittivity_at_633_nm": {"ε1": -6.4, "ε2": 13}, "dip_in_reflectance": {"wavelength_nm": 420, "reflectance_percent": 32}, "interband_ε2": {"0.5 eV": 44, "0.75 eV": 44, "1 eV": 47, "1.25 eV": 32, "1.5 eV": 18, "2 eV": 12, "3 eV": 7.8, "5 eV": 12}, "plasmonic_quality_−ε1/ε2_at_633_nm": 0.51, "colour_CIELAB": {"L*": 77, "a*": 2, "b*": 16, "C*": 16}, "sunlight_absorbed_by_an_opaque_piece_percent": 39, "daylight_through_a_10_nm_film_percent": 38, "width_of_hyperbolic_range_eV": 0.0, "absorption_of_a_small_sphere_in_water_um2_per_um3": {"400 to 700 nm": 23, "700 to 1350 nm": 4.8}, "mean_interband_ε2_from_800_to_2500_nm": 38}, "ground_state": {"method": "r²SCAN", "program": "dft", "energy_above_hull_meV_per_atom": 0, "magnetic_order": "none"}, "notes_on_the_results": {"notes": ["The free electrons' plasma energy is 5.41 eV (5.0 across c and 6.1 along c). The plasmon is given for light polarised along c, where the crystal conducts best. That polarisation's ε₁ first rises through zero at 2.70 eV, but with an ε₂ of 6.7 that is too damped to count as a plasmon. The lowest zero that is sharp, or has little loss, is the plasmon at 12.47 eV.", "Up to 8 eV, the mean ε₂ of the transitions between bands has local peaks of 47 at 1.0 eV and 13 at 5.2 eV. For light polarised along c, the ε₂ of the transitions between bands is already over 1 at 0.3 eV, the lowest energy that is looked at, so no onset is given. A clear window, in which it stays under 1 just above the plasmon, is looked for only where the plasmon lies under 5 eV.", "At 633 nm, depending on the polarisation, it reflects 58% across c and 62% along c, a contrast of 4 points.", "Between 0.5 and 5 eV, a small sphere of it in water absorbs with its most prominent peak at 2.64 eV, where its cross-section for each volume is 30 μm² per μm³ and ε is −0.45 + 6.8i for the polarisation that absorbs most. The sphere's plasmon needs ε₁ near −3.5 and a small ε₂.", "From 5.12 eV to 5.55 eV, ε₁ is negative for one polarisation and positive for another, and that is the widest of several such stretches. But to count as hyperbolic it has to be larger in size than ε₂ in both, and no such range is 0.05 eV wide. Within that stretch it comes nearest at 5.36 eV, where ε is −1.8 + 11i across c and 4.1 + 16i along c."]}, "run_times": {"this_property": ["r²SCAN single point with independent-particle optics (4 atoms, 768 k-points, 43 empty bands, k·p interpolation between the k-points): 12 min on 4 vCPUs (AMD EPYC)."]}}